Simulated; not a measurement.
{"formula": "MoCrFe", "space_group": "R-3m", "property": "magnetic ground state among collinear orders", "method": {"name": "r²SCAN", "program": "dft", "known_error": "On metals of V to Ni other than oxides and halides in our tests, it told rightly whether a magnet has a net moment or is an antiferromagnet in 82 of 96, made strong magnets' net moments 14% too large on average, and gave moments to 13 of 22 that have no magnetic order. Its competing phases and elements may have used any of our builds. Put on one zero, their energies agreed within 0.13 meV per atom in nine of ten, but about one magnetic run in fifty ended in another state."}, "notes": ["The moments are spins alone, and a site's is that within a sphere whose radius is about 0.4 of its atom's shortest bond.", "A label such as Mo2 counts that element's sites, in the structure's order.", "Moments that are too large can reverse the polarisation's sign, as they do in iron.", "r²SCAN puts the magnetic metals Cr, Fe and Co too low in energy beside many of their compounds, so one that has been made can seem unstable, most of all where that element is among its competing phases.", "In our tests r²SCAN made most magnetic metals' net moments too large, a few by over half. A weak moment can be several times too large, and even a large one may not be real."], "caution": "Some of these results are doubtful; see the notes after them.", "values": {"magnetic_order": "ferrimagnetic", "kind_of_order_is_decided_in_this_method": true, "net_moment_μB_per_formula_unit": 1.37, "magnetisation_T": 0.41, "site_moments_μB": {"Mo2": 0.09, "Mo3": -0.12, "Cr1": -2.05, "Cr2": -1.14, "Cr3": -0.18, "Fe": 2.33}, "spin_polarisation_at_fermi_level_percent": -21, "list_of_orders": [{"order": "the ground state's order (spins opposed in none of the Fe–Fe pairs at 2.33 Å, all of the Cr2–Fe pairs at 2.38 Å, all of the Cr1–Fe pairs at 2.42 Å and none of the Cr2–Cr2 pairs at 4.85 Å)", "energy_meV_per_magnetic_atom": 0}, {"order": "spins opposed in none of the Fe–Fe pairs at 2.33 Å, all of the Cr2–Fe pairs at 2.38 Å, half of the Cr1–Fe pairs at 2.42 Å and none of the Cr2–Cr2 pairs at 4.85 Å (1.0 to 1.4 μB on Cr)", "energy_meV_per_magnetic_atom": 17.7}, {"order": "spins opposed in none of the Fe–Fe pairs at 2.33 Å, all of the Cr2–Fe pairs at 2.38 Å, half of the Cr1–Fe pairs at 2.42 Å and all of the Cr2–Cr2 pairs at 4.85 Å", "energy_meV_per_magnetic_atom": 21}]}, "structure": {"cell": {"a": 4.768, "c": 35.314}, "sites": [["Mo", "6c", 0, 0, 0.2366], ["Mo", "6c", 0, 0, 0.32], ["Mo", "6c", 0, 0, 0.4586], ["Cr", "3a", 0, 0, 0], ["Cr", "6c", 0, 0, 0.1101], ["Cr", "9d", 0.5, 0, 0.5], ["Fe", "18h", 0.163, 0.837, 0.611]], "relaxed_in": "r²SCAN", "starting_structure": "a calculated one from the Alexandria database"}, "ground_state": {"method": "r²SCAN", "program": "dft", "energy_above_hull_meV_per_atom": 230}, "notes_on_the_results": {"notes": ["By their coarse meshes of k-points, the list's energies can be several meV off.", "The polarisation is averaged over about 0.1 eV, and is negative since it favours the minority spin.", "Spins are parallel out to 2.33 Å, and opposed in all of the Cr2–Fe pairs at 2.38 Å and in all of the Cr1–Fe pairs at 2.42 Å. That leaves out the Cr atoms with smaller moments.", "This is the lowest state found from 74 collinear starts. The list's distances and energies, per magnetic atom, are from rougher runs with fewer k-points, on the structure relaxed from parallel spins. Some spins of a parallel start turned over by themselves, so there is no relaxed parallel state to compare with. The list leaves out further states, from +45 up. The atoms that count as magnetic here are half of the Cr and all of the Fe."]}}